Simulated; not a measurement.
{"formula": "TiFe4Ga", "space_group": "F-43m", "property": "phonon-limited electrical resistivity", "method": {"name": "Harmonic phonons and their coupling to each spin's electrons by linear response in PBEsol, without spin–orbit coupling, and then the Boltzmann equation with the spins held in the ground state's order, whose result our own script scales to the converged plasma energies", "program": "dft", "known_error": "It leaves out magnons and disorder of the spins, and in our tests it gave 0.24 to 0.79 times the measured resistivities of seven magnets that are ordered at 300 K, and Fe's current a polarisation of 21%, against 77% measured in a film (arXiv:2412.20531)."}, "notes": ["The mesh of phonons stands for a supercell 11 Å wide.", "The current is shared between the spins by Ziman's formula, as if only phonons scattered, and no collision flipped a spin.", "Magnons and disorder of the spins are left out. They add to the resistivity and mix the two spins' currents, the more so the nearer the ordering temperature is, which isn't calculated here.", "A magnet's phonons are interpolated plainly, with no correction from the mesh for the Fermi surface, which can put λ a fifth or more off.", "These numbers are for spins that are held in order, which can itself make directions differ. If the real crystal orders only below 300 K, or not at all, then at 300 K its current isn't polarised, and any disordered moments may scatter more than the phonons do.", "It's in PBEsol since we don't run r²SCAN's linear response on magnets.", "The remaining notes are on the crystal's structure and ground state.", "r²SCAN puts the magnetic metals Cr, Fe and Co too low in energy beside many of their compounds, so one that has been made can seem unstable, most of all where that element is among its competing phases.", "r²SCAN can give a metal moments that are too large, or that the real one lacks, and can choose the wrong order."], "caution": "Some of these results are doubtful; see the notes after them.", "structure": {"cell": {"a": 6.741}, "sites": [["Ti", "4a", 0, 0, 0], ["Fe", "16e", 0.6244, 0.6244, 0.6244], ["Ga", "4c", 0.25, 0.25, 0.25]], "relaxed_in": "r²SCAN", "starting_structure": "a calculated one from the Alexandria database"}, "values": {"resistivity_300K_microohm_cm": 21, "current_weighted_mean_free_path_300K_nm": 5.6, "currents_spin_polarisation_towards_the_majority_percent": 14, "carriers_by_spin": {"majority": {"plasma_energy_eV": 2.9, "states_at_fermi_level_per_eV_per_atom": 0.31, "electron_phonon_coupling_lambda": 0.24, "transport_electron_phonon_coupling": 0.26}, "minority": {"plasma_energy_eV": 3.0, "states_at_fermi_level_per_eV_per_atom": 0.31, "electron_phonon_coupling_lambda": 0.39, "transport_electron_phonon_coupling": 0.38}}}, "ground_state": {"method": "r²SCAN", "program": "dft", "energy_above_hull_meV_per_atom": 76, "magnetic_order": "ferrimagnetic"}, "notes_on_the_results": {"notes": ["The values aren't for the structure given, but for the one to which it relaxes again in PBEsol, where its volume is 6.2% smaller. The moments within its atoms' spheres are 33% below the ground state's, and its net moment is 5.65 μB per formula unit, against the ground state's 7.20.", "Any mean free path isn't scaled to the converged plasma energies, and its convergence wasn't checked. With an eighth of the points on the mesh for the Fermi surface, the resistivity differs by 2%. For any spin that carries much of the current, the full mesh's density of states is within 3% of the converged one. The phonons' own mesh wasn't refined. At q = (0.5, 0.5, 0.5) in the reciprocal axes of the cell that is given, where a distortion would double the primitive cell, the phonons are merely interpolated, so an instability there could be missed."]}, "run_times": {"this_property": ["PBEsol single point, 2 runs (6 atoms, spin-polarised): 6 s (5×5×5 k-mesh) and 11 s (11×11×11 k-mesh) on 4 vCPUs (Intel Xeon).", "PBEsol relaxation (6 atoms, 8×8×8 k-mesh, spin-polarised, 5 steps): 15 s on 4 vCPUs (Intel Xeon).", "PBEsol DFPT electron–phonon coupling with its ground state and Boltzmann resistivity (6 atoms, 432 k-points, 16-point q-mesh, 8,192-point fine k- and q-mesh, spin-polarised): 55 min on 16 vCPUs (Intel Xeon).", "Together these used 15 vCPU-hours."]}}